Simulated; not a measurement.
{"formula": "Rb2B12H12", "space_group": "Fm-3", "property": "shifts of the vibrations at Γ with pressure", "method": {"name": "harmonic modes at Γ, from force constants by perturbation theory in r²SCAN, in cells with 2% less and more volume, with the shape and atoms relaxed", "program": "The DFT code, with our own scripts for the modes and their slopes", "known_error": "In our tests on 14 insulators without moments, half of 62 measured slopes, all under 10 cm⁻¹ per GPa, were met within 0.4, and nine in ten within 1.1."}, "notes": ["A Grüneisen parameter is −d ln ν/d ln V, and a slope is that times the frequency over the bulk modulus, both at zero pressure and 0 K.", "In our tests, two codes' Grüneisen parameters differed by up to 0.15 for lines above 170 cm⁻¹, and mostly by up to 0.4 for those from 90 to 150, and none under 90 was compared. For a line near 90 cm⁻¹ that pressure softens fast, they were −5.9 and −4.4.", "Polar modes are taken at their transverse frequencies.", "The remaining notes are on the crystal's structure and ground state.", "The gap in r²SCAN is typically 20 to 30% too narrow, by our tests."], "values": {"highest_mode_slope_cm-1_per_GPa": 17.7, "highest_mode_gruneisen_parameter": 0.08, "least_gruneisen_parameter_of_modes_from_50_cm-1": 0.07, "modes": [{"frequency_cm-1": 69, "symmetry": "Tg", "allowed_in": "Raman", "gruneisen_parameter": 2.7, "slope_cm-1_per_GPa": 15.1, "kinetic_energy_and_motion": "Rb 100%"}, {"frequency_cm-1": 95, "symmetry": "Tu", "allowed_in": "infrared", "gruneisen_parameter": 2.9, "slope_cm-1_per_GPa": 23.2, "kinetic_energy_and_motion": "B 50%, Rb 45%"}, {"frequency_cm-1": 121, "symmetry": "Tg", "allowed_in": "Raman", "gruneisen_parameter": 2.7, "slope_cm-1_per_GPa": 26.8, "kinetic_energy_and_motion": "B 80%, H 20%; turns B₁₂H₁₂ groups"}, {"frequency_cm-1": 547, "symmetry": "Tu", "allowed_in": "infrared", "gruneisen_parameter": 0.09, "slope_cm-1_per_GPa": 4.1, "kinetic_energy_and_motion": "B 85%; stretches B–B antisymmetrically"}, {"frequency_cm-1": 558, "symmetry": "Eu", "allowed_in": "neither Raman nor infrared", "gruneisen_parameter": 0.18, "slope_cm-1_per_GPa": 8.3, "kinetic_energy_and_motion": "B 88%; stretches B–B antisymmetrically"}, {"frequency_cm-1": 594, "symmetry": "Eg", "allowed_in": "Raman", "gruneisen_parameter": 0.1, "slope_cm-1_per_GPa": 4.9, "kinetic_energy_and_motion": "B 90%; stretches B–B antisymmetrically"}, {"frequency_cm-1": 598, "symmetry": "Tg", "allowed_in": "Raman", "gruneisen_parameter": 0.09, "slope_cm-1_per_GPa": 4.6, "kinetic_energy_and_motion": "B 90%; stretches B–B antisymmetrically"}, {"frequency_cm-1": 690, "symmetry": "Ag", "allowed_in": "Raman", "gruneisen_parameter": 0.18, "slope_cm-1_per_GPa": 10.5, "kinetic_energy_and_motion": "B 68%, H 32%; stretches B–B antisymmetrically"}, {"frequency_cm-1": 692, "symmetry": "Tg", "allowed_in": "Raman", "gruneisen_parameter": 0.14, "slope_cm-1_per_GPa": 8.1, "kinetic_energy_and_motion": "B 74%, H 26%; stretches B–B antisymmetrically"}, {"frequency_cm-1": 728, "symmetry": "Tu", "allowed_in": "infrared", "gruneisen_parameter": 0.11, "slope_cm-1_per_GPa": 6.7, "kinetic_energy_and_motion": "B 53%, H 47%"}, {"frequency_cm-1": 766, "symmetry": "Ag", "allowed_in": "Raman", "gruneisen_parameter": 0.15, "slope_cm-1_per_GPa": 9.6, "kinetic_energy_and_motion": "B 90%; stretches B–B symmetrically"}, {"frequency_cm-1": 767, "symmetry": "Tu", "allowed_in": "infrared", "gruneisen_parameter": 0.08, "slope_cm-1_per_GPa": 5.1, "kinetic_energy_and_motion": "B 68%, H 32%; stretches B–B antisymmetrically"}, {"frequency_cm-1": 775, "symmetry": "Tu", "allowed_in": "infrared", "gruneisen_parameter": 0.1, "slope_cm-1_per_GPa": 6.6, "kinetic_energy_and_motion": "B 71%, H 29%; stretches B–B antisymmetrically"}, {"frequency_cm-1": 781, "symmetry": "Eg", "allowed_in": "Raman", "gruneisen_parameter": 0.17, "slope_cm-1_per_GPa": 11.0, "kinetic_energy_and_motion": "H 68%, B 32%; bends B₁₂H₁₂ groups"}, {"frequency_cm-1": 787, "symmetry": "Au", "allowed_in": "neither Raman nor infrared", "gruneisen_parameter": 0.14, "slope_cm-1_per_GPa": 9.3, "kinetic_energy_and_motion": "B 64%, H 36%; stretches B–B antisymmetrically"}, {"frequency_cm-1": 797, "symmetry": "Tg", "allowed_in": "Raman", "gruneisen_parameter": 0.17, "slope_cm-1_per_GPa": 11.3, "kinetic_energy_and_motion": "H 54%, B 46%"}, {"frequency_cm-1": 887, "symmetry": "Tu", "allowed_in": "infrared", "gruneisen_parameter": 0.09, "slope_cm-1_per_GPa": 7.0, "kinetic_energy_and_motion": "B 56%, H 44%; stretches B–B antisymmetrically"}, {"frequency_cm-1": 919, "symmetry": "Au", "allowed_in": "neither Raman nor infrared", "gruneisen_parameter": 0.18, "slope_cm-1_per_GPa": 13.5, "kinetic_energy_and_motion": "H 64%, B 36%; bends B₁₂H₁₂ groups"}, {"frequency_cm-1": 946, "symmetry": "Ag", "allowed_in": "Raman", "gruneisen_parameter": 0.09, "slope_cm-1_per_GPa": 6.7, "kinetic_energy_and_motion": "H 68%, B 32%; bends B₁₂H₁₂ groups"}, {"frequency_cm-1": 953, "symmetry": "Tu", "allowed_in": "infrared", "gruneisen_parameter": 0.07, "slope_cm-1_per_GPa": 5.2, "kinetic_energy_and_motion": "H 84%, B 16%; bends B₁₂H₁₂ groups"}, {"frequency_cm-1": 954, "symmetry": "Tg", "allowed_in": "Raman", "gruneisen_parameter": 0.09, "slope_cm-1_per_GPa": 7.3, "kinetic_energy_and_motion": "H 65%, B 35%; bends B₁₂H₁₂ groups"}, {"frequency_cm-1": 963, "symmetry": "Eg", "allowed_in": "Raman", "gruneisen_parameter": 0.09, "slope_cm-1_per_GPa": 7.0, "kinetic_energy_and_motion": "B 70%, H 30%; stretches B–B"}, {"frequency_cm-1": 987, "symmetry": "Tg", "allowed_in": "Raman", "gruneisen_parameter": 0.14, "slope_cm-1_per_GPa": 11.1, "kinetic_energy_and_motion": "H 54%, B 46%"}, {"frequency_cm-1": 1002, "symmetry": "Tg", "allowed_in": "Raman", "gruneisen_parameter": 0.17, "slope_cm-1_per_GPa": 14.3, "kinetic_energy_and_motion": "H 80%, B 20%; bends B₁₂H₁₂ groups"}, {"frequency_cm-1": 1005, "symmetry": "Eu", "allowed_in": "neither Raman nor infrared", "gruneisen_parameter": 0.2, "slope_cm-1_per_GPa": 17.0, "kinetic_energy_and_motion": "H 88%; bends B₁₂H₁₂ groups"}, {"frequency_cm-1": 1093, "symmetry": "Tu", "allowed_in": "infrared", "gruneisen_parameter": 0.09, "slope_cm-1_per_GPa": 8.3, "kinetic_energy_and_motion": "H 58%, B 42%; bends B₁₂H₁₂ groups"}, {"frequency_cm-1": 2546, "symmetry": "Tu", "allowed_in": "infrared", "gruneisen_parameter": 0.09, "slope_cm-1_per_GPa": 19.7, "kinetic_energy_and_motion": "H 91%; stretches B–H"}, {"frequency_cm-1": 2560, "symmetry": "Tu", "allowed_in": "infrared", "gruneisen_parameter": 0.09, "slope_cm-1_per_GPa": 18.8, "kinetic_energy_and_motion": "H 91%; stretches B–H"}, {"frequency_cm-1": 2563, "symmetry": "Tg", "allowed_in": "Raman", "gruneisen_parameter": 0.1, "slope_cm-1_per_GPa": 21.2, "kinetic_energy_and_motion": "H 91%; stretches B–H"}, {"frequency_cm-1": 2564, "symmetry": "Eg", "allowed_in": "Raman", "gruneisen_parameter": 0.1, "slope_cm-1_per_GPa": 22.1, "kinetic_energy_and_motion": "H 91%; stretches B–H"}, {"frequency_cm-1": 2595, "symmetry": "Ag", "allowed_in": "Raman", "gruneisen_parameter": 0.08, "slope_cm-1_per_GPa": 17.7, "kinetic_energy_and_motion": "H 91%; stretches B–H"}], "bulk_modulus_GPa": 12}, "structure": {"cell": {"a": 10.843}, "sites": [["Rb", "8c", 0.25, 0.25, 0.25], ["B", "48h", 0, 0.0816, 0.1326], ["H", "48h", 0, 0.1384, 0.2273]], "relaxed_in": "r²SCAN", "starting_structure": "a measured one from the Crystallography Open Database"}, "ground_state": {"method": "r²SCAN", "program": "dft", "energy_above_hull_meV_per_atom": 0, "magnetic_order": "none"}, "notes_on_the_results": {"notes": ["A separate calculation of its harmonic spectrum, by frozen waves, found no imaginary mode at its own wavevectors."]}, "run_times": {"this_property": ["r²SCAN relaxation in a fixed cell, 3 runs (26 atoms, 5×5×5 k-mesh): from 6 s (1 step) to 7 s (4 steps) on 16 vCPUs (AMD EPYC), summing to 20 s.", "r²SCAN DFPT Γ-point phonons with their ground state, 3 runs (26 atoms, 3×3×3 k-mesh): 14 to 44 s each on 16 vCPUs, summing to 77 s.", "Together these used 26 vCPU-minutes."]}}